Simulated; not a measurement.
{"formula": "Sr2BiSbSe5", "space_group": "Cmc2_1", "property": "Mössbauer parameters", "of": {"nucleus": "121Sb"}, "method": {"name": "r²SCAN+rVV10", "program": "dft", "known_error": "In our tests its isomer shifts missed 16 measured ones by 0.5 mm/s on average, and its quadrupole couplings missed 83 measured ones of various elements, three of them Sb's, by 10% in the median."}, "notes": ["The parameters are for atoms at rest. Velocities are for the γ ray of 37.13 keV. The coupling is eQVzz, for the ground level's tabulated quadrupole moment Q of −543 mb (Stone, IAEA, INDC(NDS)-0833, 2021).", "The isomer shift is against InSb, from the density at the nucleus by a straight line that is fitted to the measured shifts of 16 sites. In our tests that line put InSb itself at +0.47 mm/s, and not at zero. How well it ranks similar crystals hasn't been tested.", "Spin–orbit coupling is left out, which can move the gradients at and beside Bi and Sb. In our tests it moved some heavy elements' by next to nothing, and Bi's in Bi₂Se₃ by over half.", "The remaining notes are on the crystal's structure and ground state.", "Without spin–orbit coupling, the gap in r²SCAN+rVV10 of a compound of Pb, Bi or Po can be far wider than the real one, as it is in PbTe and Bi₂Te₃.", "With spin–orbit coupling a gap in r²SCAN+rVV10 is usually too narrow, so it needn't be nearer the real one than the gap without."], "structure": {"cell": {"a": 4.278, "b": 18.26, "c": 13.35}, "sites": [["Sr", "4a", 0, 0.1019, 0], ["Sr", "4a", 0, 0.1317, 0.3644], ["Bi", "4a", 0, 0.2189, 0.644], ["Sb", "4a", 0, 0.4568, 0.2221], ["Se", "4a", 0, 0.0624, 0.5945], ["Se", "4a", 0, 0.2712, 0.9946], ["Se", "4a", 0, 0.3201, 0.2979], ["Se", "4a", 0, 0.3726, 0.6792], ["Se", "4a", 0, 0.4934, 0.914]], "relaxed_in": "r²SCAN+rVV10", "starting_structure": "a calculated one from the Alexandria database"}, "values": {"sites": {"Sb": {"isomer_shift_mm_per_s": -7.15, "quadrupole_coupling_mm_per_s": 3.22, "Vzz_1e21_V_per_m2": -7.33, "asymmetry": 0.16, "Vzz_axis": "towards a neighbouring Se"}}}, "ground_state": {"method": "r²SCAN+rVV10", "program": "dft", "energy_above_hull_meV_per_atom": 89, "magnetic_order": "none"}, "notes_on_the_results": {"notes": ["By Löwdin's projections, Sb's valence shell holds 1.90 s and 2.49 p electrons, of which the p orbital along the axis of Vzz holds 0.85 electrons, and the two across it 0.82 each on average. These counts move charge from anions to cations, so they compare only between sites with like neighbours, and to about 0.03 electron. In our tests an imbalance of under 0.2 electron followed the gradient poorly. In a few test crystals an s electron was worth about −19 mm/s of shift, and a p electron +1.", "The remaining notes are on the crystal's structure and ground state.", "Spin–orbit coupling takes the ground state's density of states at the Fermi level from 0.00 to 0.06 per eV per atom."]}, "run_times": {"this_property": ["r²SCAN+rVV10 single point with electric field gradients (18 atoms, 80 k-points): 13 s on 16 vCPUs (AMD EPYC).", "r²SCAN+rVV10 single point (18 atoms, 80 k-points): 27 s on 16 vCPUs (AMD EPYC).", "Together these used 11 vCPU-minutes."]}}